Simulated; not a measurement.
{"formula": "ScAgAs2", "space_group": "P4/nmm", "property": "optical response and colour of a metal", "method": {"name": "r²SCAN", "program": "dft", "known_error": "In our tests on 21 metals, its reflectance near 633 nm missed the measured one by 4 percentage points in the median, but by 19 to 28 in copper, TiN and AuAl₂, and in an earlier test by 38 in VN."}, "notes": ["The spectrum is that of independent particles, without local fields or spin–orbit coupling. The free electrons' damping isn't calculated, but taken as 0.1 eV. The transitions between bands are smeared by 0.1 eV, and their lifetimes, which would smooth peaks and dips, are left out.", "A reflectance is a flat surface's at normal incidence, and the colour is that of its mirror reflection in daylight. They and ε are means over polarisations. The film is free-standing and has that mean ε, and the sunlight is AM1.5G. The sphere is far smaller than the wavelength, and a value for a range is a mean over photon energy. The dip is the lowest clear local minimum from 390 to 750 nm, and its place is only rough.", "r²SCAN puts the filled d bands of Ag too high, so any transitions from them begin too low, in a true metal by some tenths of an eV.", "The lowest plasmon is taken as the first energy at which ε₁ rises through zero with an ε₂ under 2, or under 5 if that zero is sharp. The strongest peak of energy loss can lie far higher. Over 8 eV ε₁ often grazes zero, so the plasmon can be many eV wide, and another zero could have counted. Its energy hasn't been tested against measurement."], "structure": {"origin_choice": 2, "cell": {"a": 3.834, "c": 10.183}, "sites": [["Sc", "2c", 0.25, 0.25, 0.2817], ["Ag", "2a", 0.75, 0.25, 0], ["As", "2b", 0.75, 0.25, 0.5], ["As", "2c", 0.25, 0.25, 0.8019]], "relaxed_in": "r²SCAN", "starting_structure": "a guess, made by putting other elements into a known structure and scaling its cell"}, "values": {"unscreened_plasma_energy_of_free_electrons_eV": 4.78, "least_unscreened_plasma_energy_over_polarisations_eV": 1.84, "polarisation_of_plasmon_and_onset": "across c", "lowest_plasmon_eV": 16.67, "interband_onset_eV": null, "reflectance_percent": {"450 nm": 47, "550 nm": 51, "633 nm": 53, "650 nm": 52}, "permittivity_at_633_nm": {"ε1": 3.7, "ε2": 21}, "dip_in_reflectance": {"wavelength_nm": 470, "reflectance_percent": 46}, "interband_ε2": {"0.5 eV": 38, "0.75 eV": 22, "1 eV": 17, "1.25 eV": 16, "1.5 eV": 18, "2 eV": 21, "3 eV": 15, "5 eV": 7.4}, "colour_CIELAB": {"L*": 77, "a*": 2, "b*": 4, "C*": 5}, "sunlight_absorbed_by_an_opaque_piece_percent": 43, "daylight_through_a_10_nm_film_percent": 25, "width_of_hyperbolic_range_eV": 0.55, "absorption_of_a_small_sphere_in_water_um2_per_um3": {"400 to 700 nm": 15, "700 to 1350 nm": 5.4}, "mean_interband_ε2_from_800_to_2500_nm": 20}, "ground_state": {"method": "r²SCAN", "program": "dft", "energy_above_hull_meV_per_atom": 112, "magnetic_order": "none"}, "notes_on_the_results": {"notes": ["The free electrons' plasma energy is 4.78 eV (5.7 across c and 1.8 along c). The plasmon is given for light polarised across c, where the crystal conducts best. That polarisation's ε₁ first rises through zero at 2.26 eV, but with an ε₂ of 13 that is too damped to count as a plasmon. The lowest zero that is sharp, or has little loss, is the plasmon at 16.67 eV.", "Up to 8 eV, the mean ε₂ of the transitions between bands has a local peak of 21 at 2.0 eV. For light polarised across c, the ε₂ of the transitions between bands is already over 1 at 0.3 eV, the lowest energy that is looked at, so no onset is given. A clear window, in which it stays under 1 just above the plasmon, is looked for only where the plasmon lies under 5 eV.", "At 633 nm, by axis, ε is −0.73 + 15i across c and 13 + 32i along c. Depending on the polarisation, it reflects 50% across c and 57% along c, a contrast of 7 points.", "The absorption of a small sphere of it in water has no strong, clear peak between 0.5 and 5 eV, but rises to 69 μm² per μm³ by 5 eV. The sphere's plasmon needs ε₁ near −3.5 and a small ε₂.", "From 0.57 eV to 1.12 eV the crystal is hyperbolic: ε₁ is negative for one polarisation and positive for another, and in both larger in size than ε₂. The loss matters least at 0.72 eV, where ε is −65 + 39i across c and 19 + 11i along c. Its lower end is set by the positive ε₁, and just beyond it ε is 13 + 13i along c. Its upper end is set by the negative ε₁, and just beyond it ε is −19 + 19i across c."]}, "run_times": {"this_property": ["r²SCAN single point with independent-particle optics (8 atoms, 384 k-points, 192-point k-mesh for the optics, 116 bands, k·p interpolation between the k-points): 60 s on 4 vCPUs (AMD EPYC)."]}}